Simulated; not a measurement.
{"formula": "Ag3OsBr2Cl6", "space_group": "C2/m", "property": "band gap", "method": {"name": "HSE06, without phonons or spin–orbit coupling", "program": "dft", "known_error": "In our one test on a magnet of a 4d or 5d metal HSE06's gap was about 2 eV wider than the measured one, and in 44 magnetic insulators of 3d metals it missed by 0.7 eV on average."}, "notes": ["Whether the gap is direct is judged in the zone of the magnetic cell, which is twice as large as the crystal's primitive cell and folds its bands.", "HSE06 with spin–orbit coupling isn't set up here for magnets.", "Spin–orbit coupling, which is left out, may change this gap.", "The remaining notes are on the crystal's structure and ground state.", "The magnetic orders were compared without spin–orbit coupling, which is strong on Os, and can change which is lowest.", "r²SCAN+rVV10 can choose the wrong magnetic order, or give one to a crystal that really has none."], "values": {"band_gap_eV": 0.49, "gap_type": "indirect", "least_direct_gap_eV": 0.63, "band_gap_with_spin_orbit_eV": null}, "structure": {"cell": {"a": 14.041, "b": 7.203, "c": 5.707, "beta": 93.93}, "sites": [["Ag", "2a", 0, 0, 0], ["Ag", "4f", 0.25, 0.25, 0.5], ["Os", "2d", 0, 0.5, 0.5], ["Br", "4i", 0.1817, 0, 0.1974], ["Cl", "4i", 0.3739, 0, 0.7418], ["Cl", "8j", 0.0773, 0.2708, 0.7259]], "relaxed_in": "r²SCAN+rVV10", "starting_structure": "a calculated one from the Alexandria database"}, "ground_state": {"method": "r²SCAN+rVV10", "program": "dft", "energy_above_hull_meV_per_atom": 6, "band_gap_eV": 0.05, "band_gap_with_spin_orbit_eV": 0.0, "magnetic_order": "antiferromagnetic"}, "run_times": {"this_property": ["HSE06 single point with band energies, 2 runs (24 atoms, 16 k-points, spin-polarised): 78 s (bands at 6 k-points) and 2.7 min (bands at 5 k-points) on 16 vCPUs.", "HSE06 single point with band energies (24 atoms, 16 k-points, bands at 6 k-points, spin-polarised): 1.7 min on 32 vCPUs (Intel Xeon).", "PBEsol+U single point, 4 runs (24 atoms, 9 k-points, spin-polarised): 22 to 36 s each on 4 vCPUs (Intel Xeon), summing to 1.9 min.", "PBEsol+U search for the lowest filling of the orbitals (24 atoms, 9 k-points, spin-polarised, light settings): 3.5 min on 4 vCPUs (Intel Xeon).", "Together these used 2.3 vCPU-hours."]}}